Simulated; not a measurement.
{"formula": "AgTaS3", "space_group": "Pnma", "property": "band gap", "method": {"name": "HSE06, without phonons or spin–orbit coupling, but for the values that name the coupling", "program": "dft", "known_error": "In our tests on nine compounds of Cu with an early transition metal, HSE06 was usually too wide, by 0.3 eV on average, and in two such oxides of Ag it was within 0.25."}, "notes": ["HSE06's band edges were sought on its k-mesh, at points where the ground state's bands lie at or near their edges, and where its own levels pointed to a narrower gap. So a place that symmetry doesn't fix is usually taken from those bands, and is only rough.", "The change that spin–orbit coupling makes to the gap is from HSE06 made self-consistent with it.", "Coordinates of k are in the reciprocal axes of the conventional cell."], "caution": "The crystal's structure or ground state is in some doubt; see the notes after the results.", "structure": {"cell": {"a": 10.388, "b": 3.529, "c": 12.569}, "sites": [["Ag", "4c", 0.2412, 0.25, 0.2086], ["Ta", "4c", 0.4013, 0.25, 0.8739], ["S", "4c", 0.2538, 0.25, 0.4121], ["S", "4c", 0.4292, 0.25, 0.0905], ["S", "4c", 0.4373, 0.25, 0.6966]], "relaxed_in": "r²SCAN", "starting_structure": "a calculated one from the Open Quantum Materials Database"}, "values": {"band_gap_eV": 1.35, "gap_type": "indirect, but nearly direct", "valence_top_at": "near k = (0, 0.14, 0)", "conduction_bottom_at": "Γ", "least_direct_gap_eV": 1.37, "least_direct_gap_at": "Γ", "band_gap_with_spin_orbit_eV": 1.34, "least_direct_gap_with_spin_orbit_eV": 1.36}, "ground_state": {"method": "r²SCAN", "program": "dft", "energy_above_hull_meV_per_atom": 32, "band_gap_eV": 0.83, "band_gap_with_spin_orbit_eV": 0.82, "magnetic_order": "none"}, "notes_on_the_results": {"notes": ["At their nearest, the two edges' k-points lie 0.25 Å⁻¹ apart.", "The remaining notes are on the crystal's structure and ground state.", "The crystal lies 32 meV per atom above another structure of this formula, one from our own calculations in space group P-1.", "Another structure of this formula, a measured one (COD 1509528) in space group Cmcm, lies 20 meV per atom below the crystal."]}, "run_times": {"this_property": ["HSE06 single point with band energies (20 atoms, 48 k-points, bands at 4 k-points): 65 s on 32 vCPUs (Intel Xeon).", "HSE06 single point with band energies (20 atoms, 10 k-points, bands at 2 k-points): 13 s on 16 vCPUs (AMD EPYC).", "HSE06+SOC single point with band energies (20 atoms, 10 k-points, bands at 2 k-points): 2.0 min on 32 vCPUs (Intel Xeon).", "Together these used 1.7 vCPU-hours."]}}